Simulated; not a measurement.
{"property": "binding energies and charge levels of a defect pair", "host": "bixbyite In₂O₃", "formula": "In2O3", "space_group": "Ia-3", "defect": "Al on a site of In next to W on a site of In", "symbol": "Al_In–W_In", "method": "The defects' values and the gaps are calculated by DFT, and not measured. The main ones are the hybrid HSE06's, with PBE0's and r²SCAN's beside them where those were obtained. The program is the DFT code, a plane-wave PAW code, at 420 eV, with one mean-value k-point in each supercell. In every functional the cell is held at r²SCAN's lattice, and the host's sites and the distances between them are r²SCAN's. At each charge r²SCAN relaxed many starts in the small cell (sites, bonds made or broken, spins and random moves), and the best of those in the main cell. HSE06 then relaxed the best few at the charges that might be stable, with further starts where a carrier might settle on one atom. PBE0, whose gap is wider, relaxed HSE06's lowest states again. Charged cells have Kumagai and Oba's correction (Phys. Rev. B 89, 195205), by our own code, with the static permittivity. Band edges are the perfect crystal's in the same functional, a hybrid's from a coarse mesh plus r²SCAN's change to a fine one, and they aren't shifted to the measured gap. As a check of the size, r²SCAN's lowest structures were relaxed again in the large cell. There is no spin–orbit coupling, dispersion term or vibrational energy. Each run's spin is collinear and fixed. Open shells with no net spin were tried only on dangling bonds in a covalent crystal, or where some moments had turned over by themselves. Holes on separate anions were mostly tried only with parallel spins, so their net spin is undecided.", "known_error": "Against 60 measured levels of pairs, most of them in Si and none a deep one in an oxide, this method's HSE06 missed by 0.09 eV on average and by at most 0.42, so close levels or spins may be in the wrong order, and 14 of the 60 came out metastable or at or beyond a band's edge. Against 18 measured binding energies HSE06 missed by 0.21 eV on average and by at most 0.74, nearly always binding too strongly. Other functionals' values weren't checked against measurements. Levels in wide-gap oxides and nitrides are probably less sure, since they move with the share of exact exchange. The large cell moved about 95% of r²SCAN's levels and bindings by 0.09 eV or less, though it tends to move a layered host's further. Searching 61 defects again, with three times the random moves, found a lower state in HSE06 for 5 of them, by 0.2 to 0.5 eV, and at 7 of 183 stable charges.", "definitions": "The two parts are nearest neighbours of their kinds of site, and an interstitial lies beside its partner or on an atom beside it. A binding energy is the separate parts' energy less the pair's, so it's positive where they attract. At a fixed charge the parts share it in the cheapest way that their counted states allow, which may leave a hole (h⁺) or an electron (e⁻) to the crystal. At a given Fermi level each has its own stable charge, and electrons come and go at that level. A neutral defect is the lowest of its neutral state and its charged ones with their carriers given to the crystal, at the band's edge or self-trapped. Each charge has the lowest sites, shape and spin that were found for it, so a level may join states on unlike sites. Levels are thermodynamic. Stable charges, structures and unlabelled values are HSE06's. A level at or just beyond an edge is of a localised state, and may lie inside the real gap, above all where HSE06's is too narrow. Another functional's values are for the same charges, from its own valence band, and may lie outside its own gap. They're left out where no such state was obtained in it, or its lowest isn't counted. A state isn't counted if a carrier has over 30% of its weight spread on the far half of the atoms, so shallow, hydrogen-like levels are missing, and such a donor or acceptor shows as charged across the gap. Nor is one in which the host breaks down at an extreme charge, by joining its anions with more holes than the parts bring or by further atoms leaving their sites, though most that have a milder charge's shape do count, as do most pairs with v_O at +2. Such states weren't searched in full. A state's energy is its cell's less the perfect cell's, with its electrons exchanged at the valence band's top and no reservoir for its atoms. Its nearest atoms are in Å from its middle. An atom's moment is the spin in its share of the cell, which can be a neighbour's dangling bond's. A small v is a vacancy.", "band_gap_eV": {"HSE06": 2.6, "PBE0": 3.3, "r2SCAN": 1.66}, "binding_energies": {"at_fixed_charge": [{"reaction": "Al_In(0) + W_In(+3) → Al_In–W_In(+3)", "binding_eV": {"HSE06": 0.18, "PBE0": 0.18, "r2SCAN": 0.16, "r2SCAN_in_the_large_cell": 0.13}}], "by_fermi_level_in_HSE06": [{"fermi_level": "the host's own trapped hole's", "reaction": "Al_In(+1) + W_In(+3) + e⁻ → Al_In–W_In(+3)", "binding_eV": {"HSE06": -0.12}}, {"fermi_level": "mid-gap", "reaction": "Al_In(0) + W_In(+3) → Al_In–W_In(+3)", "binding_eV": {"HSE06": 0.18}}, {"fermi_level": "the conduction band's bottom", "reaction": "Al_In(0) + W_In(+3) → Al_In–W_In(+3)", "binding_eV": {"HSE06": 0.18}}], "between_neutral_defects_in_HSE06": {"binding_eV": {"HSE06": 0.18}, "with_their_carriers_in_the_crystal": ["Al_In–W_In(+3)", "W_In(+3)"]}, "further_apart_in_r2SCAN": {"charge": 3, "about": "Some pairings beyond nearest neighbours, on the nearest pair's kinds of site, each relaxed once at its spin, with no search. A negative energy means that it's bound more strongly.", "pairings": [{"sites_apart_Å": 5.08, "energy_above_the_nearest_pair_eV": {"r2SCAN": 0.4}}, {"sites_apart_Å": 5.08, "energy_above_the_nearest_pair_eV": {"r2SCAN": 0.51}}, {"sites_apart_Å": 5.13, "energy_above_the_nearest_pair_eV": {"r2SCAN": 0.36}}, {"sites_apart_Å": 5.13, "energy_above_the_nearest_pair_eV": {"r2SCAN": 0.38}}]}}, "stable_charges_in_HSE06": [3], "charge_transition_levels": [], "parts_alone": {"Al_In": {"stable_charges_in_HSE06": [1, 0], "charge_transition_levels": [{"transition": "(+1/0)", "above_valence_band_eV": {"HSE06": 0.41, "PBE0": 0.79, "r2SCAN": -0.19, "r2SCAN_in_the_large_cell": -0.2}, "below_conduction_band_in_HSE06_eV": 2.19}]}, "W_In": {"stable_charges_in_HSE06": [3], "charge_transition_levels": [], "levels_at_or_just_beyond_an_edge_in_HSE06": [{"transition": "(+3/+2)", "above_valence_band_eV": {"HSE06": 2.62, "PBE0": 3.0, "r2SCAN": 1.94}, "below_conduction_band_in_HSE06_eV": -0.01, "below_conduction_band_in_PBE0_eV": 0.31}]}}, "states": [{"method": "HSE06", "charge": 3, "stable_for_fermi_levels_eV": [0.0, 2.6], "net_spin_μB": 0, "structure": "One Al lies on a 6-fold site of In, with 5 O at 1.82 to 2.01 Å. One W lies on a 6-fold site of In, with 6 O at 1.83 to 2.12 Å. Those two atoms are 3.50 Å apart.", "energy_eV": {"HSE06": 268.925}, "of_which_Kumagai_Oba_correction_eV": 1.003, "nearest_atoms": ["Al -0.12 -1.17 1.30", "W 0.12 1.17 -1.30", "O 1.28 -1.92 2.19", "O -1.33 0.69 -0.29", "O 1.12 2.51 -0.47", "O -0.75 2.56 -2.19", "O 1.50 0.55 -2.44", "O -0.84 0.20 2.42", "O -0.85 -2.15 -0.20", "O -1.32 -2.38 2.34", "O 1.06 -0.08 0.10", "O -0.96 -0.01 -2.69"], "next_state_found": {"method": "HSE06", "higher_by_eV": {"HSE06": 0.04}, "net_spin_μB": 0, "structure": "One Al lies on a 6-fold site of In, with 5 O at 1.83 to 2.04 Å. One W lies on a 6-fold site of In, with 6 O at 1.83 to 2.14 Å. Those two atoms are 3.51 Å apart."}}], "search": {"charges_tried": [1, 2, 3, 4], "r2SCAN_relaxations_in_the_small_cell": 209, "r2SCAN_relaxations_in_the_main_cell": 17, "HSE06_relaxations": 4}, "host_crystal": {"lattice": "relaxed in r²SCAN", "primitive_cell_Å": ["5.0785 5.0785 5.0785", "5.0785 -5.0785 -5.0785", "-5.0785 5.0785 -5.0785"], "atoms_Å": ["In 0.0000 0.0000 0.0000", "In 0.0000 5.0785 0.0000", "In 0.0000 0.0000 -5.0785", "In 5.0785 0.0000 0.0000", "In -2.1945 5.0785 -2.5393", "In 7.2731 0.0000 -2.5393", "In 2.1945 0.0000 -2.5393", "In 2.8840 5.0785 -2.5393", "In 2.5393 2.8840 0.0000", "In 2.5393 2.1945 -5.0785", "In 7.6178 2.1945 0.0000", "In -2.5393 2.8840 -5.0785", "In 0.0000 2.5393 -7.2731", "In 5.0785 2.5393 2.1945", "In 5.0785 2.5393 -2.8840", "In 0.0000 2.5393 -2.1945", "O 0.9685 1.4232 -3.7361", "O 4.1100 3.6553 -1.3424", "O -0.9685 3.6553 -3.7361", "O 6.0471 1.4232 -1.3424", "O 0.9685 8.7339 -1.3424", "O 4.1100 -3.6553 -3.7361", "O -0.9685 6.5017 -1.3424", "O 6.0471 -1.4232 -3.7361", "O 1.3424 6.0471 -3.6553", "O 3.7361 -0.9685 -1.4232", "O 1.3424 4.1100 -1.4232", "O 3.7361 0.9685 -3.6553", "O 3.7361 6.0471 3.6553", "O 1.3424 -0.9685 -8.7339", "O 3.7361 4.1100 1.4232", "O 1.3424 0.9685 -6.5017", "O 1.4232 6.4210 0.9685", "O 3.6553 -1.3424 -6.0471", "O 3.6553 6.4210 -0.9685", "O 1.4232 -1.3424 -4.1100", "O 3.6553 3.7361 -4.1100", "O 1.4232 1.3424 -0.9685", "O 1.4232 3.7361 -6.0471", "O 3.6553 1.3424 0.9685"], "static_permittivity_in_r2SCAN_xx_yy_zz": [10.5, 10.5, 10.5], "supercells": {"small": {"atoms": 80, "nearest_image_Å": 10.2}, "main": {"atoms": 160, "nearest_image_Å": 14.4, "matrix": [[-1, 1, 0], [-1, -1, -2], [-1, -2, -1]], "k_point": [-0.02, 0.52, -0.25]}, "large": {"atoms": 320, "nearest_image_Å": 17.6}}}, "notes_on_the_results": {"notes_with_values_in_HSE06_unless_they_name_another_method": ["In HSE06 the host traps a hole by itself, 0.11 eV from the band's edge, so a further one that a defect holds no more than 0.05 eV deeper isn't counted."]}, "run_times": ["search of many r²SCAN relaxations, four at a time, in the small cell, 7 runs (80 atoms): 629 to 3,166 s each on 16 vCPUs (AMD EPYC).", "r²SCAN relaxation, in the main cell, 22 runs: 64 to 454 s each on 8 vCPUs (AMD EPYC, Intel Xeon).", "HSE06 band edges, in the primitive cell (40 atoms): 15 s on 32 vCPUs (AMD EPYC).", "r²SCAN band edges, in the primitive cell, 2 runs (40 atoms): 7 to 12 s each on 32 vCPUs (AMD EPYC).", "HSE06 relaxation, in the main cell, 5 runs: 6 to 26 s each on one H100.", "r²SCAN relaxation, in the large cell: 54 s on 32 vCPUs (AMD EPYC).", "r²SCAN relaxation, in the large cell: 7 s on one H100.", "PBE0 relaxation, in the main cell, 2 runs: 7 s each on one H100.", "PBE0 band edges, in the primitive cell (40 atoms): 12 s on 32 vCPUs (AMD EPYC)."]}